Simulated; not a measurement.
{"series": "Ions by the loss of OMe from Sn(OMe)X3, in the gas", "what_changes": "the ligand X", "about": "These values are gathered from the members' own records, and the series may have further members that aren't given here. A pair of members is compared in the methods that have both. The methods disagree on it if two put it in opposite orders, each by more than any stated margin, and it's otherwise too close to tell if one is within that margin. Signs are counted likewise. A percentage is null where the mean size is within the margin. Agreement between methods doesn't show that they're right.", "quantities": [{"quantity": "the threshold at 0 K of dissociative attachment, with the electron on what is lost, in eV", "methods_and_checks": ["A threshold is the least energy that an electron has to bring for the parts at rest, with no barrier or resonance calculated, and a negative one means that the step gives out energy. Single points in PySCF, in a triple-zeta basis with diffuse functions (quadruple zeta for CCSD(T)), on ωB97X-D3(BJ) structures, with a shared spin–orbit shift and, unless the value is vertical, zero-point energy. A member may never have been made. Each ion has the lowest form that any start reached. Other isomers weren't searched for, and may lie lower. Thresholds of attachment aren't checked against measurements."], "members": [{"member": "e⁻ + SnH3(OMe) → SnH3 + OCH3⁻ (X = H)", "ωB97M-V": 1.75, "PBE0-D3(BJ)": 1.69, "r²SCAN-D4": 1.64, "B2GP-PLYP-D3(BJ)": 1.81, "CCSD(T)": 1.82}, {"member": "e⁻ + SnMe3(OMe) → SnMe3 + OCH3⁻ (X = Me)", "ωB97M-V": 2.01, "PBE0-D3(BJ)": 1.93, "r²SCAN-D4": 1.87, "B2GP-PLYP-D3(BJ)": 2.03, "CCSD(T)": 2.08}, {"member": "e⁻ + SnCl3(OMe) → SnCl3 + OCH3⁻ (X = Cl)", "ωB97M-V": 1.55, "PBE0-D3(BJ)": 1.44, "r²SCAN-D4": 1.39, "B2GP-PLYP-D3(BJ)": 1.57, "CCSD(T)": 1.68}], "agreement": {"margin": 0.05, "all methods": {"on_each_member's_sign": {"agree": 3, "disagree": 0}, "on_each_pair's_order": {"agree": 3, "disagree": 0}}, "PBE0-D3(BJ) against ωB97M-V": {"on_each_member's_sign": {"agree": 3, "disagree": 0}, "on_each_pair's_order": {"agree": 3, "disagree": 0}, "mean_difference": -0.0833, "mean_absolute_difference_as_percent_of_the_mean_size": 4.7, "mean_absolute_difference_in_changes_between_members_as_percent_of_their_mean_size": 10.9}, "r²SCAN-D4 against ωB97M-V": {"on_each_member's_sign": {"agree": 3, "disagree": 0}, "on_each_pair's_order": {"agree": 3, "disagree": 0}, "mean_difference": -0.137, "mean_absolute_difference_as_percent_of_the_mean_size": 7.7, "mean_absolute_difference_in_changes_between_members_as_percent_of_their_mean_size": 10.9}, "B2GP-PLYP-D3(BJ) against ωB97M-V": {"on_each_member's_sign": {"agree": 3, "disagree": 0}, "on_each_pair's_order": {"agree": 3, "disagree": 0}, "mean_difference": 0.0333, "mean_absolute_difference_as_percent_of_the_mean_size": 1.9, "mean_absolute_difference_in_changes_between_members_as_percent_of_their_mean_size": 8.7}, "CCSD(T) against ωB97M-V": {"on_each_member's_sign": {"agree": 3, "disagree": 0}, "on_each_pair's_order": {"agree": 3, "disagree": 0}, "mean_difference": 0.09, "mean_absolute_difference_as_percent_of_the_mean_size": 5.1, "mean_absolute_difference_in_changes_between_members_as_percent_of_their_mean_size": 13.0}}}, {"quantity": "the threshold at 0 K of dissociative ionisation, in eV", "methods_and_checks": ["A threshold is the least energy that an electron has to bring for the parts at rest, with no barrier or resonance calculated, and a negative one means that the step gives out energy. Single points in PySCF, in a triple-zeta basis with diffuse functions (quadruple zeta for CCSD(T)), on ωB97X-D3(BJ) structures, with a shared spin–orbit shift and, unless the value is vertical, zero-point energy. A member may never have been made. Each ion has the lowest form that any start reached. Other isomers weren't searched for, and may lie lower. The check that follows covers only the members that are marked as within it. On 16 measured thresholds of dissociative ionisation (of halomethanes, three hydrides and three carbonyls), ωB97M-V is off by a mean of 0.25 eV (2.1%), which passes the limit of 3% that was set beforehand, as do its trends."], "members": [{"member": "e⁻ + SnH3(OMe) → SnH3⁺ + OCH3 + 2 e⁻ (X = H)", "ωB97M-V": 10.78, "PBE0-D3(BJ)": 10.69, "r²SCAN-D4": 10.77, "B2GP-PLYP-D3(BJ)": 10.87, "CCSD(T)": 10.98}, {"member": "e⁻ + SnMe3(OMe) → SnMe3⁺ + OCH3 + 2 e⁻ (X = Me)", "ωB97M-V": 9.77, "PBE0-D3(BJ)": 9.6, "r²SCAN-D4": 9.66, "B2GP-PLYP-D3(BJ)": 9.82, "CCSD(T)": 9.99}, {"member": "e⁻ + SnCl3(OMe) → SnCl3⁺ + OCH3 + 2 e⁻ (X = Cl)", "ωB97M-V": 11.68, "PBE0-D3(BJ)": 11.52, "r²SCAN-D4": 11.56, "B2GP-PLYP-D3(BJ)": 11.75, "CCSD(T)": 11.86}], "agreement": {"margin": 0.05, "all methods": {"on_each_member's_sign": {"agree": 3, "disagree": 0}, "on_each_pair's_order": {"agree": 3, "disagree": 0}}, "PBE0-D3(BJ) against ωB97M-V": {"on_each_member's_sign": {"agree": 3, "disagree": 0}, "on_each_pair's_order": {"agree": 3, "disagree": 0}, "mean_difference": -0.14, "mean_absolute_difference_as_percent_of_the_mean_size": 1.3, "mean_absolute_difference_in_changes_between_members_as_percent_of_their_mean_size": 4.2}, "r²SCAN-D4 against ωB97M-V": {"on_each_member's_sign": {"agree": 3, "disagree": 0}, "on_each_pair's_order": {"agree": 3, "disagree": 0}, "mean_difference": -0.08, "mean_absolute_difference_as_percent_of_the_mean_size": 0.7, "mean_absolute_difference_in_changes_between_members_as_percent_of_their_mean_size": 5.8}, "B2GP-PLYP-D3(BJ) against ωB97M-V": {"on_each_member's_sign": {"agree": 3, "disagree": 0}, "on_each_pair's_order": {"agree": 3, "disagree": 0}, "mean_difference": 0.07, "mean_absolute_difference_as_percent_of_the_mean_size": 0.7, "mean_absolute_difference_in_changes_between_members_as_percent_of_their_mean_size": 2.1}, "CCSD(T) against ωB97M-V": {"on_each_member's_sign": {"agree": 3, "disagree": 0}, "on_each_pair's_order": {"agree": 3, "disagree": 0}, "mean_difference": 0.2, "mean_absolute_difference_as_percent_of_the_mean_size": 1.9, "mean_absolute_difference_in_changes_between_members_as_percent_of_their_mean_size": 2.1}}}, {"quantity": "the threshold at 0 K of dissociative attachment, with the electron on what remains, in eV", "methods_and_checks": ["A threshold is the least energy that an electron has to bring for the parts at rest, with no barrier or resonance calculated, and a negative one means that the step gives out energy. Single points in PySCF, in a triple-zeta basis with diffuse functions (quadruple zeta for CCSD(T)), on ωB97X-D3(BJ) structures, with a shared spin–orbit shift and, unless the value is vertical, zero-point energy. A member may never have been made. Each ion has the lowest form that any start reached. Other isomers weren't searched for, and may lie lower. Thresholds of attachment aren't checked against measurements."], "members": [{"member": "e⁻ + SnH3(OMe) → SnH3⁻ + OCH3 (X = H)", "ωB97M-V": 1.35, "PBE0-D3(BJ)": 1.23, "r²SCAN-D4": 1.18, "B2GP-PLYP-D3(BJ)": 1.49, "CCSD(T)": 1.47}, {"member": "e⁻ + SnMe3(OMe) → SnMe3⁻ + OCH3 (X = Me)", "ωB97M-V": 1.91, "PBE0-D3(BJ)": 1.83, "r²SCAN-D4": 1.75, "B2GP-PLYP-D3(BJ)": 1.97, "CCSD(T)": 2.0}, {"member": "e⁻ + SnCl3(OMe) → SnCl3⁻ + OCH3 (X = Cl)", "ωB97M-V": -1.08, "PBE0-D3(BJ)": -1.17, "r²SCAN-D4": -1.19, "B2GP-PLYP-D3(BJ)": -1.06, "CCSD(T)": -0.91}], "agreement": {"margin": 0.05, "all methods": {"on_each_member's_sign": {"agree": 3, "disagree": 0}, "on_each_pair's_order": {"agree": 3, "disagree": 0}}, "PBE0-D3(BJ) against ωB97M-V": {"on_each_member's_sign": {"agree": 3, "disagree": 0}, "on_each_pair's_order": {"agree": 3, "disagree": 0}, "mean_difference": -0.0967, "mean_absolute_difference_as_percent_of_the_mean_size": 6.7, "mean_absolute_difference_in_changes_between_members_as_percent_of_their_mean_size": 1.3}, "r²SCAN-D4 against ωB97M-V": {"on_each_member's_sign": {"agree": 3, "disagree": 0}, "on_each_pair's_order": {"agree": 3, "disagree": 0}, "mean_difference": -0.147, "mean_absolute_difference_as_percent_of_the_mean_size": 10.1, "mean_absolute_difference_in_changes_between_members_as_percent_of_their_mean_size": 2.0}, "B2GP-PLYP-D3(BJ) against ωB97M-V": {"on_each_member's_sign": {"agree": 3, "disagree": 0}, "on_each_pair's_order": {"agree": 3, "disagree": 0}, "mean_difference": 0.0733, "mean_absolute_difference_as_percent_of_the_mean_size": 5.1, "mean_absolute_difference_in_changes_between_members_as_percent_of_their_mean_size": 4.0}, "CCSD(T) against ωB97M-V": {"on_each_member's_sign": {"agree": 3, "disagree": 0}, "on_each_pair's_order": {"agree": 3, "disagree": 0}, "mean_difference": 0.127, "mean_absolute_difference_as_percent_of_the_mean_size": 8.8, "mean_absolute_difference_in_changes_between_members_as_percent_of_their_mean_size": 2.7}}}]}